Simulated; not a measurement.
{"formula": "Ca3YSe4", "space_group": "Cmmm", "property": "surface energy and work function", "of": {"face": "(0 1 0)", "terminations": ["Ca2Se2, with CaYSe2 at 2.92 Å beneath it as cut", "CaYSe2, with Ca2Se2 at 2.92 Å beneath it as cut"]}, "method": {"name": "r²SCAN+rVV10 on a slab", "program": "dft", "known_error": "In our r²SCAN tests, work functions were 0.2 eV too low on average and up to 0.7 (37 faces of 16 crystals), and five elements' mean surface energies within 21% of measurement; compounds' are untested."}, "notes": ["The surface stress is rough: in our test on one face of a metal, it went from 0.8 to 1.9 N/m with the mesh and the thickness.", "The cut breaks 8.8 Ca–Se (2.92 to 2.95 Å) and 2.9 Y–Se (2.89 Å) bonds per nm², for the two new faces together.", "The slab's two sides differ, so its energy and stress are their means, and any pair of numbers is in the order of the terminations.", "The slab is bare and stoichiometric. A learned potential (PET-OMat) chose its cut and starting positions, from which r²SCAN+rVV10 relaxed it, with its middle held. A reconstruction may have been missed, and no other thickness was tried."], "values": {"mean_surface_energy_J_per_m2": 0.64, "work_function_eV": [2.12, 2.12], "mean_tensile_surface_stress_averaged_over_directions_N_per_m": 1.0, "outer_atoms_move_out_from_slab_middle_A": [{"Se": 0.05, "Ca": -0.06}, {"Ca": -0.08, "Y": -0.19, "Se": 0.11}]}, "structure": {"cell": {"a": 8.283, "b": 11.691, "c": 4.126}, "sites": [["Ca", "2a", 0, 0, 0], ["Ca", "4f", 0.25, 0.25, 0.5], ["Y", "2b", 0.5, 0, 0], ["Se", "4h", 0.2536, 0, 0.5], ["Se", "4i", 0, 0.2527, 0]], "relaxed_in": "r²SCAN+rVV10", "starting_structure": "a calculated one from the Alexandria database", "slab": {"atoms": 24, "thickness_A": 17.5, "surface_cell": {"a": 4.13, "b": 8.28, "gamma": 90.0}}}, "ground_state": {"method": "r²SCAN+rVV10", "program": "dft", "energy_above_hull_meV_per_atom": 13, "magnetic_order": "none"}, "run_times": {"this_property": ["The learned potential PET-OMat, first guess at the structure, which DFT may not use (8 atoms): 10 s on 4 vCPUs (Intel Xeon).", "The learned potential PET-OMat, screening and relaxations of candidate slabs, 3 runs (at most 112 atoms): from 18 s (1 face) to 74 s (13 faces) on 16 vCPUs, summing to 2.0 min.", "r²SCAN+rVV10 relaxation in a fixed cell, 3 runs (cell with vacuum, 5 steps): from 36 s (24 atoms, 45 k-points) to 57 s (32 atoms, 30 k-points) on 16 vCPUs (AMD EPYC), summing to 2.2 min.", "r²SCAN+rVV10 single point, 6 runs: from 19 s (8 atoms, 1,127 k-points) to 49 s (32 atoms, 56 k-points, cell with vacuum) on 16 vCPUs (AMD EPYC), summing to 3.4 min.", "Together these used 2.0 vCPU-hours.", "These runs were for 3 cuts of its faces together."]}}